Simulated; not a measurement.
{"material": "amorphous SiO₂/largely crystalline HfO₂ with an oxide layer of 75% Yb and 25% Ti", "family": "dipole layers between amorphous silica and largely crystalline hafnia", "design": {"dopant": "Ti", "codopant": "Yb", "share": 75}, "added_cations_1e14_per_cm2": {"Ti": 1.81, "Yb": 5.44}, "method": "Learned potentials made this structure. NEP89 quenched the two films, and PET-MAD relaxed them, and then, with every mass set to 25 u, melted the middle of the stack at 5000 K, held it at 3200 K for 4.5 ps, cooled it to 1400 K in 9 ps and then to 100 K, and relaxed it. r²SCAN in VASP at 420 eV (PAW, Γ point, dipole correction) then relaxed it for up to 12 steps, towards 0.12 eV/Å. Atoms tagged 0 stayed where the potentials put them, and those tagged 2 moved as one body. A threshold shift is the vacuum step of a blank, which is the same stack with a layer of HfO₂, less this stack's. The learned potential is poor for open 4f shells, so it melted Lu in place of Yb, and only the DFT relaxation tells the two apart. There Yb is trivalent, with its 4f electrons held in the core, so their levels are left out of the gap. Our DFT code has no PAW file of Eu, Gd or Yb with 4f in the core, so VASP calculated these cells. The undoped ones are our DFT code's.", "check_against_measurements": "This method missed its check: for six elements, differences between mean shifts were 0.32 V off, where 0.25 was allowed and predicting no change gives 0.44. That supports a large change's direction, and not its size. The other quantities are unchecked. Measured with Ti alone, in other stacks: about +0.25 V for 1 nm of its oxide (Maeng et al., Applied Physics Letters 96, 082905, 2010). No measured shift was compared for Yb.", "limits": "There is no silicon channel, gate metal or fixed charge, and the layer was put at the interface by hand. The potentials have no explicit long-range electrostatics. PET-MAD's energies favour large dipoles more than r²SCAN's do, so it probably exaggerates differences between layers. The slab's free faces can set its gap. The melt's height is fixed by an assumed volume for each oxide, which the added thickness mostly repeats.", "note": "This is one small glass. Its step scatters from glass to glass by 0.6 to 1.2 V, depending on the layer, so only the mean of many is a prediction. A state's shares are of its weight inside VASP's PAW spheres, and another division would give other shares.", "zero_of_the_shifts": "The blank only adds HfO₂ to HfO₂, which should shift nothing, yet its vacuum step lies 0.26 ± 0.05 V from that of the stack with no layer, for an unknown cause. So the zero of these shifts is unsure by about that much, and those from the blank were mostly more negative than the measured ones. This layer's mean shift is negative from the blank and positive from the stack with no layer, so the calculation doesn't show which way it moves a threshold.", "threshold_shift_of_all_cells_V": {"mean": -0.137, "standard_error": 0.068, "cells": 126, "mean_from_the_stack_with_no_layer": 0.123}, "r2SCAN": {"vacuum_step_hafnia_less_silica_eV": -0.764, "slab_gap_eV": 2.556, "highest_filled_state_shares": {"Si": 0.0, "O": 0.95, "Hf": 0.05, "Ti": 0.0, "Yb": 0.0}, "lowest_empty_state_shares": {"Si": 0.02, "O": 0.1, "Hf": 0.0, "Ti": 0.86, "Yb": 0.02}, "threshold_shift_V": -1.031, "largest_force_left_eV_per_angstrom": 0.176, "dopants": {"Ti": {"effective_coordination_number": 4.21, "oxygen_bond_angstrom": 1.875, "share_of_its_oxygens_on_Si": 0.44, "share_of_its_oxygens_on_Hf": 0.44}, "Yb": {"effective_coordination_number": 4.51, "oxygen_bond_angstrom": 2.172, "share_of_its_oxygens_on_Si": 0.5, "share_of_its_oxygens_on_Hf": 0.4}}, "Si_O_Si_bridges": 41, "oxygens_on_one_Si": 14, "O_O_bonds": 0}, "structure_from_the_learned_potentials": {"cell_angstrom": [10.5, 10.5, 29.0], "elements": "Si O O Si O O Si O O O O O O O O O O O Si Si O Si O O O O Si Si O O Si O O Si Si O Si O Si Si O O O O Si Si O O O O O O O Si Si O O O Si Si Si O O Si O O O Si O O O Si O O O O Hf O O O O Hf O O O O Hf O O O O O O Hf O Hf O O Hf O O O O Hf Hf Hf Hf Hf O Hf Hf Hf Hf O Hf Hf Hf O Hf O O O O Hf O Hf O O O O O O O O O O Hf O O Hf O Hf O O O O Ti Yb O O O Yb Yb O O O O Yb Yb O O O Yb Ti O", "tags": "001001101000110110010000100110111011001001111000011011011100100101110101111211211112112222121222212212221121211121221122111221112212122211222112111111111111111111111", "positions_angstrom": [[9.808, 4.388, 6.046], [6.827, 3.411, 7.84], [9.236, 7.308, 12.242], [0.954, 9.727, 6.493], [6.502, 7.398, 5.497], [5.035, 7.133, 9.911], [2.952, 4.485, 9.238], [2.878, 5.903, 8.402], [8.488, 7.925, 9.767], [0.759, 0.532, 5.507], [5.803, 4.938, 6.049], [9.678, 7.114, 7.501], [2.311, 7.027, 14.187], [7.138, 1.299, 14.207], [9.866, 4.404, 7.66], [3.06, 8.309, 9.46], [8.613, 1.3, 12.017], [4.779, 7.23, 7.334], [6.358, 0.833, 6.481], [8.584, 0.893, 13.611], [8.28, 4.0, 5.651], [10.03, 7.358, 5.938], [0.396, 3.266, 5.553], [7.738, 0.859, 7.38], [6.374, 3.865, 10.404], [0.888, 8.255, 5.812], [6.811, 3.658, 6.243], [7.919, 7.547, 11.191], [3.526, 9.53, 13.787], [4.859, 0.7, 7.197], [10.427, 4.068, 9.141], [3.736, 7.608, 12.109], [6.195, 3.588, 15.321], [3.263, 0.778, 7.632], [5.779, 3.146, 9.085], [3.149, 4.767, 10.794], [3.914, 7.117, 8.677], [10.159, 9.804, 7.515], [3.387, 10.442, 15.163], [6.037, 6.415, 6.692], [4.265, 3.652, 8.658], [0.198, 2.976, 17.074], [5.676, 1.61, 9.662], [1.516, 3.751, 9.012], [8.289, 8.276, 13.473], [0.844, 1.93, 6.358], [7.196, 6.24, 7.851], [6.655, 10.052, 5.5], [10.175, 5.834, 5.371], [0.665, 1.348, 11.434], [10.182, 5.385, 10.129], [2.39, 1.992, 6.921], [4.819, 9.772, 10.785], [4.44, 0.826, 10.389], [7.415, 8.677, 5.894], [7.178, 8.526, 12.235], [9.628, 2.963, 10.037], [3.255, 0.852, 9.26], [9.21, 0.554, 8.027], [8.287, 7.394, 8.269], [9.697, 1.505, 10.808], [6.299, 2.237, 5.636], [8.869, 8.301, 5.25], [4.179, 8.305, 10.683], [10.222, 1.77, 7.558], [7.141, 6.184, 11.036], [9.855, 1.604, 14.348], [3.593, 7.916, 13.723], [7.6, 8.695, 7.537], [9.184, 0.478, 9.638], [2.43, 9.941, 7.161], [6.852, 4.728, 11.648], [1.105, 8.405, 17.938], [0.609, 5.788, 17.773], [5.979, 5.497, 19.905], [6.295, 9.081, 23.739], [6.381, 4.4, 18.26], [1.3, 0.551, 17.996], [2.796, 9.084, 23.741], [8.144, 5.648, 18.196], [5.087, 2.952, 17.762], [9.903, 9.534, 18.371], [6.355, 2.932, 19.912], [4.541, 6.678, 21.736], [5.875, 6.077, 16.867], [3.196, 3.372, 13.578], [4.54, 2.68, 23.313], [9.793, 6.642, 23.697], [1.043, 9.403, 21.927], [2.793, 3.829, 23.75], [2.69, 8.144, 19.907], [6.291, 1.388, 23.683], [1.999, 0.797, 14.872], [2.794, 0.018, 22.207], [1.035, 1.432, 21.728], [6.295, 0.019, 22.21], [4.539, 1.428, 21.727], [2.758, 0.32, 20.106], [9.794, 0.022, 22.213], [9.795, 9.086, 23.745], [9.948, 8.01, 19.862], [4.544, 9.401, 21.921], [8.044, 1.432, 21.731], [4.545, 7.934, 23.317], [1.168, 1.777, 19.644], [7.979, 1.762, 19.579], [1.041, 2.68, 23.317], [0.343, 1.292, 16.075], [6.288, 3.829, 23.74], [1.09, 6.792, 19.587], [8.154, 7.048, 19.643], [9.735, 4.316, 18.292], [8.046, 7.935, 23.318], [9.728, 0.3, 19.935], [6.291, 5.269, 22.216], [2.792, 5.27, 22.223], [4.372, 6.882, 19.725], [9.782, 10.255, 16.522], [1.044, 7.936, 23.322], [9.791, 1.39, 23.688], [3.332, 6.644, 17.242], [6.349, 0.334, 20.132], [6.009, 9.023, 16.481], [9.793, 5.272, 22.224], [8.046, 6.68, 21.735], [2.859, 9.607, 18.474], [7.51, 0.667, 17.926], [6.359, 7.995, 19.933], [8.044, 4.154, 21.93], [8.047, 9.403, 21.925], [2.798, 5.616, 20.088], [2.794, 6.641, 23.694], [9.904, 5.473, 20.092], [2.789, 1.387, 23.678], [1.042, 4.156, 21.935], [6.296, 6.639, 23.688], [6.334, 9.518, 18.516], [0.703, 4.882, 12.752], [4.539, 4.152, 21.925], [8.041, 2.683, 23.317], [9.791, 3.831, 23.75], [4.566, 1.89, 19.536], [4.574, 0.393, 18.162], [1.039, 6.683, 21.74], [8.307, 4.377, 12.339], [7.963, 3.176, 17.892], [4.878, 7.635, 16.552], [6.455, 5.636, 14.828], [4.579, 8.388, 18.348], [3.145, 9.291, 16.29], [2.782, 2.826, 19.513], [5.278, 2.585, 13.641], [1.606, 7.033, 16.357], [7.978, 7.138, 14.519], [4.826, 7.222, 14.564], [8.859, 9.731, 13.781], [4.561, 1.046, 15.16], [2.125, 1.703, 12.829], [6.272, 1.66, 16.417], [4.027, 1.494, 11.816], [5.756, 4.692, 12.844], [8.155, 8.567, 18.229], [2.799, 5.211, 12.73], [9.801, 5.38, 11.898], [9.875, 2.83, 19.683]]}, "structure_after_r2SCAN": {"cell_angstrom": [10.5, 10.5, 29.0], "elements": "Si O O Si O O Si O O O O O O O O O O O Si Si O Si O O O O Si Si O O Si O O Si Si O Si O Si Si O O O O Si Si O O O O O O O Si Si O O O Si Si Si O O Si O O O Si O O O Si O O O O Hf O O O O Hf O O O O Hf O O O O O O Hf O Hf O O Hf O O O O Hf Hf Hf Hf Hf O Hf Hf Hf Hf O Hf Hf Hf O Hf O O O O Hf O Hf O O O O O O O O O O Hf O O Hf O Hf O O O O Ti Yb O O O Yb Yb O O O O Yb Yb O O O Yb Ti O", "tags": "001001101000110110010000100110111011001001111000011011011100100101110101111211211112112222121222212212221121211121221122111221112212122211222112111111111111111111111", "positions_angstrom": [[9.808, 4.388, 6.046], [6.827, 3.411, 7.84], [9.33, 7.46, 12.227], [0.954, 9.727, 6.493], [6.502, 7.398, 5.497], [5.048, 7.154, 9.896], [2.95, 4.485, 9.237], [2.878, 5.903, 8.402], [8.574, 7.99, 9.726], [0.759, 0.532, 5.507], [5.803, 4.938, 6.049], [9.678, 7.114, 7.501], [2.421, 7.193, 14.164], [7.369, 1.55, 14.266], [9.866, 4.404, 7.66], [3.082, 8.344, 9.425], [8.666, 1.419, 11.998], [4.779, 7.23, 7.334], [6.358, 0.833, 6.481], [8.77, 1.1, 13.608], [8.28, 4.0, 5.651], [10.03, 7.358, 5.938], [0.396, 3.266, 5.553], [7.738, 0.859, 7.38], [6.392, 4.036, 10.363], [0.888, 8.255, 5.812], [6.811, 3.658, 6.243], [8.02, 7.727, 11.177], [3.538, 9.72, 13.658], [4.859, 0.7, 7.197], [10.424, 4.115, 9.146], [3.778, 7.706, 12.066], [6.187, 3.814, 15.126], [3.263, 0.778, 7.632], [5.795, 3.209, 9.101], [3.148, 4.786, 10.789], [3.914, 7.117, 8.677], [10.159, 9.804, 7.515], [3.517, 10.665, 15.021], [6.037, 6.415, 6.692], [4.265, 3.652, 8.658], [0.302, 3.444, 16.841], [5.707, 1.694, 9.719], [1.509, 3.766, 9.018], [8.394, 8.506, 13.441], [0.844, 1.93, 6.358], [7.196, 6.24, 7.851], [6.655, 10.052, 5.5], [10.175, 5.834, 5.371], [0.712, 1.381, 11.301], [10.166, 5.444, 10.114], [2.39, 1.992, 6.921], [4.862, 9.834, 10.74], [4.447, 0.893, 10.394], [7.415, 8.677, 5.894], [7.328, 8.789, 12.174], [9.606, 3.014, 10.011], [3.279, 0.882, 9.252], [9.21, 0.554, 8.027], [8.287, 7.394, 8.269], [9.714, 1.556, 10.762], [6.299, 2.237, 5.636], [8.869, 8.301, 5.25], [4.217, 8.373, 10.631], [10.222, 1.77, 7.558], [7.166, 6.404, 11.047], [10.151, 1.819, 14.15], [3.668, 8.108, 13.658], [7.6, 8.695, 7.537], [9.168, 0.5, 9.634], [2.43, 9.941, 7.161], [6.83, 4.939, 11.602], [1.3, 8.818, 17.798], [0.811, 6.184, 17.698], [6.123, 5.916, 19.781], [6.464, 9.518, 23.597], [6.571, 4.8, 18.194], [1.493, 0.975, 17.848], [2.966, 9.52, 23.599], [8.319, 6.07, 18.088], [5.277, 3.369, 17.666], [10.108, 9.946, 18.267], [6.547, 3.343, 19.8], [4.711, 7.115, 21.595], [6.045, 6.388, 16.727], [3.258, 3.514, 13.517], [4.709, 3.117, 23.171], [9.962, 7.079, 23.556], [1.213, 9.84, 21.786], [2.963, 4.266, 23.608], [2.864, 8.569, 19.768], [6.46, 1.824, 23.542], [2.14, 1.035, 14.842], [2.963, 0.455, 22.066], [1.205, 1.869, 21.586], [6.465, 0.455, 22.069], [4.709, 1.864, 21.585], [2.94, 0.727, 19.963], [9.964, 0.459, 22.072], [9.964, 9.522, 23.604], [10.146, 8.448, 19.741], [4.714, 9.838, 21.78], [8.213, 1.868, 21.59], [4.714, 8.371, 23.176], [1.376, 2.184, 19.537], [8.17, 2.189, 19.451], [1.21, 3.117, 23.176], [0.524, 1.699, 16.011], [6.458, 4.266, 23.599], [1.266, 7.216, 19.497], [8.357, 7.476, 19.52], [9.908, 4.735, 18.168], [8.216, 8.371, 23.176], [9.912, 0.727, 19.801], [6.461, 5.706, 22.075], [2.961, 5.706, 22.081], [4.518, 7.275, 19.569], [9.86, 10.777, 16.481], [1.213, 8.373, 23.181], [9.961, 1.826, 23.546], [3.586, 7.006, 17.346], [6.498, 0.759, 20.008], [6.24, 9.385, 16.392], [9.963, 5.709, 22.082], [8.216, 7.117, 21.594], [3.056, 10.013, 18.351], [7.64, 1.101, 17.837], [6.568, 8.403, 19.803], [8.214, 4.591, 21.789], [8.217, 9.84, 21.783], [2.947, 6.045, 19.98], [2.963, 7.078, 23.552], [10.067, 5.907, 19.964], [2.959, 1.824, 23.537], [1.212, 4.592, 21.794], [6.466, 7.075, 23.546], [6.54, 9.923, 18.438], [0.768, 4.987, 12.715], [4.708, 4.588, 21.784], [8.211, 3.12, 23.176], [9.96, 4.268, 23.608], [4.76, 2.299, 19.409], [4.762, 0.817, 17.996], [1.209, 7.12, 21.598], [8.262, 4.569, 12.342], [8.161, 3.601, 17.816], [5.102, 8.017, 16.484], [6.479, 5.852, 14.713], [4.785, 8.836, 18.259], [3.369, 9.524, 16.177], [2.977, 3.223, 19.384], [5.317, 2.762, 13.523], [1.889, 7.356, 16.35], [7.994, 7.366, 14.452], [4.939, 7.528, 14.508], [9.039, 9.924, 13.778], [4.72, 1.228, 14.993], [2.042, 1.908, 12.793], [6.339, 1.962, 16.339], [3.986, 1.574, 11.791], [5.667, 4.946, 12.737], [8.361, 9.003, 18.127], [2.888, 5.36, 12.708], [9.83, 5.504, 11.9], [10.106, 3.242, 19.519]]}, "run_times": ["melt and quench of 2 cells with the learned potential PET-MAD, 64 runs (165 atoms): 2,220 to 6,643 s each on 4 vCPUs (AMD EPYC, Intel Xeon).", "r²SCAN relaxation in VASP, 127 runs (165 atoms): 1,233 to 15,288 s each on 16 vCPUs (AMD EPYC, Intel Xeon).", "HSE06 single point in VASP, 4 runs (165 atoms): 1,239 to 1,842 s each on 16 vCPUs (AMD EPYC, Intel Xeon)."]}